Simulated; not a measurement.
{"formula": "HfNi3", "space_group": "R-3m", "property": "surface energy and work function", "of": {"face": "(1 0 -1 1)", "terminations": ["2 Ni, with 2 Ni at 0.93 Å and Ni at 1.12 Å beneath it as cut", "2 Ni, with Ni at 0.18 Å beneath it as cut"]}, "method": {"name": "r²SCAN on a slab", "program": "dft", "known_error": "In our r²SCAN tests, work functions were 0.2 eV too low on average and up to 0.7 (37 faces of 16 crystals), and five elements' mean surface energies within 21% of measurement; compounds' are untested."}, "notes": ["The slab has no spin, so any moment that Ni would take up at the face is left out.", "The surface stress is rough: in our test on one face of a metal, it went from 0.8 to 1.9 N/m with the mesh and the thickness.", "The cut breaks 35.1 Ni–Ni (2.43 to 2.62 Å) and 23.4 Hf–Ni (2.62 to 2.66 Å) bonds per nm², for the two new faces together.", "The slab's two sides differ, so its energy and stress are their means, and any pair of numbers is in the order of the terminations.", "The slab is bare and stoichiometric. A learned potential (PET-OMat) chose its cut and starting positions, from which r²SCAN relaxed it, with its middle held. A reconstruction may have been missed, and no other thickness was tried.", "The values leave out spin–orbit coupling."], "values": {"mean_surface_energy_J_per_m2": 2.54, "work_function_eV": [4.64, 4.58], "mean_tensile_surface_stress_averaged_over_directions_N_per_m": 2.4, "outer_atoms_move_out_from_slab_middle_A": [{"Ni": -0.15}, {"Ni": -0.1}]}, "structure": {"cell": {"a": 5.235, "c": 19.082}, "sites": [["Hf", "3a", 0, 0, 0], ["Hf", "6c", 0, 0, 0.2185], ["Ni", "9e", 0.5, 0, 0], ["Ni", "18h", 0.1551, 0.8449, 0.5567]], "relaxed_in": "r²SCAN", "starting_structure": "a calculated one from the Materials Project", "slab": {"atoms": 36, "thickness_A": 13.2, "surface_cell": {"a": 5.23, "b": 7.04, "gamma": 111.8}}}, "ground_state": {"method": "r²SCAN", "program": "dft", "energy_above_hull_meV_per_atom": 0, "magnetic_order": "none"}, "notes_on_the_results": {"notes": ["Another cut of this face gives 2.55 J/m²."]}, "run_times": {"this_property": ["The learned potential PET-OMat, first guess at the structure, which DFT may not use (12 atoms): 10 s on 4 vCPUs (AMD EPYC).", "The learned potential PET-OMat, screening and relaxations of candidate slabs, 3 runs (at most 112 atoms): from 59 s (1 face) to 2.7 min (12 faces) on 16 vCPUs, summing to 4.9 min.", "r²SCAN relaxation in a fixed cell (24 atoms, 49 k-points, cell with vacuum, 5 steps): 25 s on 4 vCPUs (AMD EPYC 9R45).", "r²SCAN single point, 4 runs: from 43 s (12 atoms, 11×11×11 k-mesh) to 11 min (24 atoms, 825 k-points) on 4 vCPUs (Intel Xeon), summing to 15 min.", "r²SCAN relaxation in a fixed cell, 3 runs (cell with vacuum, 4 steps): from 58 s (36 atoms, 49 k-points) to 2.8 min (36 atoms, 42 k-points) on 16 vCPUs, summing to 5.2 min.", "r²SCAN single point, 4 runs: from 42 s (12 atoms, 1,815 k-points) to 3.3 min (72 atoms, 55 k-points, cell with vacuum) on 16 vCPUs, summing to 6.0 min.", "Together these used 5.4 vCPU-hours.", "These runs were for 4 cuts of its faces together."]}}